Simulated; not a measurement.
{"formula": "Cs2ZrAg2Po4", "space_group": "C222", "property": "electric field gradients and quadrupole couplings", "method": {"name": "r²SCAN+rVV10", "program": "dft", "known_error": "In our tests on 74 crystals, 83 quadrupole couplings of various elements lay typically 10% from the measured ones, and within 25% four times in five, though small ones can be far off."}, "notes": ["The gradients are for atoms at rest. Vzz is the tensor's principal value of largest size. A coupling is the size of eQVzz/h, for the isotope's tabulated quadrupole moment Q (Stone, IAEA, INDC(NDS)-0833, 2021). A site's number counts its element's sites in the structure's order.", "Spin–orbit coupling is left out, which can move the gradients at and beside Po. In our tests it moved some heavy elements' by next to nothing, and Bi's in Bi₂Se₃ by over half.", "We haven't compared a gradient at Po with measurement, so the known error doesn't cover it.", "The remaining notes are on the crystal's structure and ground state.", "Nearly all the compounds of Po from which the hull is built are copies of like elements' compounds, so a missing competing phase is likelier than usual.", "Without spin–orbit coupling, the gap in r²SCAN+rVV10 of a compound of Pb, Bi or Po can be far wider than the real one, as it is in PbTe and Bi₂Te₃.", "With spin–orbit coupling a gap in r²SCAN+rVV10 is usually too narrow, so it needn't be nearer the real one than the gap without."], "caution": "Some of these results are doubtful; see the notes after them.", "structure": {"cell": {"a": 6.678, "b": 15.437, "c": 6.672}, "sites": [["Cs", "4k", 0.25, 0.25, 0.742], ["Zr", "2a", 0, 0, 0], ["Ag", "2b", 0, 0.5, 0], ["Ag", "2d", 0, 0, 0.5], ["Po", "8l", 0.2449, 0.1082, 0.2437]], "relaxed_in": "r²SCAN+rVV10", "starting_structure": "a calculated one, made by putting other elements into a structure from the Materials Project or the Crystallography Open Database, with its cell estimated from like compounds, by learned potentials and a fit to DFT's volumes"}, "values": {"sites": {"Cs": {"Vzz_1e21_V_per_m2": -3.25, "asymmetry": 0.33, "Vzz_axis": "at 31° to its shortest bond (to Po)", "isotope": "133Cs", "quadrupole_coupling_size_MHz": 0.27, "highest_NQR_line_MHz": 0.057}, "Zr": {"Vzz_1e21_V_per_m2": -0.39, "asymmetry": 0.18, "isotope": "91Zr", "quadrupole_coupling_size_MHz": 1.66, "highest_NQR_line_MHz": 0.494}, "Ag1": {"Vzz_1e21_V_per_m2": -2.82, "asymmetry": 0.64}, "Ag2": {"Vzz_1e21_V_per_m2": -2.82, "asymmetry": 0.66}, "Po": {"Vzz_1e21_V_per_m2": 31.6, "asymmetry": 0.92}}}, "ground_state": {"method": "r²SCAN+rVV10", "program": "dft", "energy_above_hull_meV_per_atom": 0, "magnetic_order": "none"}, "notes_on_the_results": {"notes": ["Where the asymmetry is near 1, Vzz's sign and axis say little."]}, "run_times": {"this_property": ["r²SCAN+rVV10 single point with electric field gradients (9 atoms, 120 k-points): 91 s on 4 vCPUs (Intel Xeon)."]}}